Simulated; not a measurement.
{"formula": "NaCdSbS3", "space_group": "C2/c", "property": "dielectric response", "method": {"name": "r²SCAN perturbation theory, at 0 K", "program": "dft", "known_error": "In our tests against measurements, in r²SCAN, electronic permittivities of main-group and closed-shell compounds were typically 4% too high (65 crystals), and static ones under 20 were 4% off (85, mostly measured at room temperature)."}, "notes": ["The indices and the reflectance, at normal incidence, hold well below the gap and above the vibrations, and the polarisability is by Clausius and Mossotti's relation. A single permittivity is a mean over directions, and the single index and the reflectance follow from the mean electronic permittivity. The principal indices are listed lowest first, and the birefringence is their spread.", "Tensors have x along a and y in the plane of a and b, and a Born tensor is that of the atom at its site's listed position, with a row for each direction of the field. An element's sites are numbered in the structure's order.", "The listed frequencies are harmonic, at Γ and transverse, with each degenerate set given once. Stability away from Γ wasn't calculated.", "The values leave out spin–orbit coupling.", "The remaining notes are on the crystal's structure and ground state.", "The gap in r²SCAN is typically 20 to 30% too narrow, by our tests."], "caution": "Some of these results are doubtful; see the notes after them.", "values": {"static_permittivity": 14.6, "electronic_permittivity": 6.43, "ionic_permittivity": 8.22, "refractive_index": 2.54, "principal_refractive_indices": [2.484, 2.508, 2.614], "birefringence": 0.13, "reflectance_below_the_gap": 0.189, "electronic_polarisability_Å3_per_formula_unit": 21.8, "static_permittivity_tensor": [[15.3, 0, 0.6], [0, 15.3, 0], [0.6, 0, 13.3]], "electronic_permittivity_tensor": [[6.77, 0, 0.2], [0, 6.29, 0], [0.2, 0, 6.24]], "born_charges_e": [{"site": "Na", "mean": 1.25, "tensor": [[1.15, -0.04, -0.04], [-0.03, 1.17, -0.01], [0.01, 0.07, 1.45]]}, {"site": "Cd1", "mean": 2.57, "tensor": [[2.66, 0, -0.48], [0, 2.54, 0], [0.16, 0, 2.52]]}, {"site": "Cd2", "mean": 2.45, "tensor": [[2.67, 0, 0.59], [0, 2.55, 0], [-0.2, 0, 2.12]]}, {"site": "Sb", "mean": 3.04, "tensor": [[3.26, 0.06, 0.25], [0, 2.57, -0.66], [0.29, -0.25, 3.28]]}, {"site": "S1", "mean": -2.3, "tensor": [[-2.4, 1.09, 0.18], [0.83, -2.0, -0.32], [-0.11, 0, -2.5]]}, {"site": "S2", "mean": -2.1, "tensor": [[-2.42, 1.19, -0.3], [0.88, -2.16, 0.32], [-0.08, 0.08, -1.71]]}, {"site": "S3", "mean": -2.41, "tensor": [[-2.26, 0.01, -0.15], [-0.01, -2.13, 0.86], [-0.09, 0.29, -2.83]]}], "infrared_active_frequencies_cm-1": [49, 53, 58, 61, 64, 73, 78, 80, 99, 102, 113, 115, 116, 125, 128, 165, 169, 171, 181, 186, 194, 199, 204, 224, 235, 238, 242, 284, 285, 294, 302, 320, 330], "permittivity_that_each_adds": [0.0, 0.01, 0.52, 0.79, 0.0, 0.13, 0.35, 0.35, 0.03, 0.11, 0.14, 0.2, 0.25, 0.09, 0.54, 0.64, 0.17, 0.66, 0.45, 0.13, 0.21, 0.28, 0.02, 0.01, 0.64, 0.31, 0.14, 0.56, 0.01, 0.27, 0.04, 0.12, 0.02], "other_optical_frequencies_cm-1": [24, 27, 51, 51, 60, 63, 68, 72, 78, 81, 82, 101, 101, 108, 123, 124, 130, 131, 161, 171, 173, 182, 186, 194, 200, 207, 224, 230, 241, 268, 286, 286, 294, 306, 326, 337], "highest_polar_longitudinal_frequency_cm-1": 342}, "structure": {"cell": {"a": 8.21, "b": 8.263, "c": 17.132, "beta": 103.1}, "sites": [["Na", "8f", 0.1621, 0.1498, 0.0792], ["Cd", "4e", 0, 0.3789, 0.25], ["Cd", "4e", 0, 0.8721, 0.25], ["Sb", "8f", 0.1791, 0.3761, 0.5949], ["S", "8f", 0.0492, 0.4354, 0.4009], ["S", "8f", 0.0974, 0.0743, 0.9032], ["S", "8f", 0.2493, 0.3317, 0.742]], "relaxed_in": "r²SCAN", "starting_structure": "a calculated one from the Materials Project"}, "ground_state": {"method": "r²SCAN", "program": "dft", "energy_above_hull_meV_per_atom": 10, "magnetic_order": "none"}, "notes_on_the_results": {"notes": ["The k-mesh may be coarse for the vibrations. It wasn't refined further, since a small error in their forces would change the static permittivity by under 4%.", "Of the 8.22 that the ions add to the mean permittivity, 0.79 comes from the vibration at 61 cm⁻¹ (kinetic energy 52% Cd, 25% Sb and 16% S) and 0.66 from that at 171 cm⁻¹ (53% S and 46% Na). The lowest vibration that adds 0.1 or more is at 58 cm⁻¹ (63% Cd, 19% Sb and 14% S), and adds 0.52. The polar vibrations' mean frequency, weighted by what each adds and taken over inverse squares, is 107 cm⁻¹.", "The lowest optical vibration's kinetic energy is 47% Cd, 26% Sb and 24% S, and the highest one's 84% S and 13% Sb.", "The structure's symmetry forbids piezoelectricity."]}, "run_times": {"this_property": ["r²SCAN DFPT Γ-point phonons, permittivity and Born charges with their ground state (24 atoms, 32 k-points, further k-points of its own for the field's response): 91 s on 16 vCPUs (AMD EPYC)."]}}